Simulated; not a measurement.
{"formula": "NaInSnS4", "space_group": "I-4", "property": "point defect", "of": {"defect": "Sn on In's site"}, "method": {"name": "r²SCAN+rVV10 supercell at one k-point, searched from several starting structures in PBEsol, corrected for its size, and set against HSE06's band edges", "program": "VASP 6.6.1, with our DFT code for the band edges and the permittivity, and pydefect 0.10.1 for the correction"}, "notes": ["Charges from +1 to −1 were calculated, in a supercell of 56 atoms whose images lie 12.8 Å apart. There, at one mean-value k-point, away from Γ, VASP relaxed eleven defect structures with PBEsol, and then, with r²SCAN+rVV10, the best at each charge that the defect held. A relaxation stops, often at its first step in the second functional, once it is predicted to gain under 4 meV more in the first or 8 meV in the second, and that gain is counted. One that runs out of steps may have up to 50 meV left. The size correction (after Kumagai and Oba) uses a static permittivity of 7.5 to 9.8 by axis.", "The remaining notes are on the crystal's structure and ground state.", "The gap in r²SCAN+rVV10 is typically 20 to 30% too narrow, by our tests."], "caution": "Some of these results are doubtful; see the notes after them.", "structure": {"cell": {"a": 6.399, "c": 8.996}, "sites": [["Na", "2a", 0, 0, 0], ["In", "2c", 0, 0.5, 0.25], ["Sn", "2b", 0, 0, 0.5], ["S", "8g", 0.2242, 0.2227, 0.3563]], "relaxed_in": "r²SCAN+rVV10", "starting_structure": "a calculated one from the Alexandria database"}, "values": {"host_band_gap_eV": 3.17, "stable_charges": null, "transition_levels": [{"charges": "+1/0", "above_valence_band_eV": null, "below_conduction_band_eV": null}, {"charges": "0/-1", "above_valence_band_eV": null, "below_conduction_band_eV": null}], "formation_energy_with_fermi_level_at_valence_band_top_eV": {"+1": -1.78, "0": null, "-1": 2.8}, "formation_energy_with_fermi_level_in_mid_gap_eV": null, "growth_for_these_energies": {"favours_the_defect": "most", "chemical_potentials_from_elements_at_0_K_eV": {"Sn": -0.53, "In": -1.36}, "in_equilibrium_with": ["the phases into which the crystal would decompose, in its place", "solid SnS₂ from the Materials Project", "solid Na₃In₃SnS₈ from Alexandria", "solid Sn₂S₃ from the Materials Project", "solid Na₂SnS₃ (structure by analogy)"]}, "opposite_growth": {"chemical_potentials_from_elements_at_0_K_eV": {"Sn": -1.56, "In": -1.94}, "in_equilibrium_with": ["the phases into which the crystal would decompose, in its place", "elemental S", "solid SnS₂ from the Materials Project", "solid Na₃In₃SnS₈ from Alexandria", "solid NaIn₃S₅ from the Materials Project"], "adds_to_formation_energy_eV": 0.45}, "unpaired_electrons": {"+1": 0, "0": 1, "-1": 0}}, "ground_state": {"method": "r²SCAN+rVV10", "program": "our DFT code", "energy_above_hull_meV_per_atom": 81, "magnetic_order": "none"}, "notes_on_the_results": {"notes": ["Aligned by the mean electrostatic potential, HSE06's valence-band top lies 0.39 eV below r²SCAN+rVV10's, and its conduction-band bottom 0.19 eV above r²SCAN+rVV10's, whose gap is 2.60 eV with the supercell's settings. These values leave out spin–orbit coupling, which hardly changes the ground state's gap. Unless it is said below, a deep level stays put while those edges move, so its depth changes by that edge's shift.", "The charges' crossing (+1/−1) lies 2.29 eV above the valence-band top.", "At a charge of +1, it has 4 S at 2.41 Å, where In had 4 S at 2.47 Å. At a charge of −1, it has 4 S at 2.61 to 2.77 Å, where In had 4 S at 2.47 Å, and lies 0.9 Å off the site. At a charge of 0 the defect has the localised electron. 34% of its orbital is on one Sn, with 53% in all on four S nearby. The Sn's 4 bonds to S, of 2.41 Å, lengthen by between 0.12 and 0.21 Å. The Sn moves 0.37 Å relative to those neighbours.", "These energies put the crystal 79 meV per atom above its competing phases of other formulas, so it is taken as level with them, which narrows the chemical potentials' range or fixes them.", "The following capture's numbers are only for information, and aren't settled, since the energy of one of its two charges isn't. At a charge of 0 the defect can capture a hole from the valence-band top, which frees 2.08 eV. The atoms then move, by 6.5 amu^½ Å in mass-weighted distance, and give 0.97 eV to phonons, so the emission peaks at 1.10 eV. Of that relaxation, 0.17 eV is the correction for the cell's size, mostly for the ions' polarisation beyond it. The motion and its forces are only those within the cell. By the forces that set off that motion, the phonons' mean energy is 25 meV, and so the Huang–Rhys factor is 38. That makes the band 0.37 eV wide at half its height in the cold, and 0.55 eV at 300 K. The two states' parabolas cross 0.31 eV up, which is the classical barrier to capture without light. Any error in HSE06's gap passes into these energies.", "At a charge of 0 the electron is loosely trapped. In our tests such ones came out up to 1.1 eV deeper than in HSE06, so that charge's energy and levels aren't settled. That charge may be the lowest in mid-gap, so the energy there isn't settled.", "These numbers aren't settled, and are only for information. The charges that came out stable are +1, 0 and −1. With the Fermi level at the valence-band top, the formation energy came out at 0.29 eV at a charge of 0. A localised carrier's energy is from an orbital of the distorted cell without it, and moves with its band edge from r²SCAN to HSE06. Counted from the valence-band top, the runs put the level (+1/0) at 2.08 eV and the level (0/−1) at 2.50 eV. In mid-gap the formation energy came out at −0.20 eV.", "With the Fermi level less than 1.78 eV above the valence-band top, or less than 0.38 eV below the conduction-band bottom, its energy is below zero, so it would form until it had pushed the Fermi level back. No growth is in equilibrium with so unstable a crystal. Its own atoms' chemical potentials are on average 0.08 eV higher than those that are used, and one element's may be many times that, which would shift the formation energies, but not the levels.", "Only the nearest neighbours are listed, so longer bonds may be left out. HSE06 often makes so wide a gap too narrow, by a few tenths of an eV or, in the widest, by over 2 eV, so levels may lie further from one edge or both than is given, and one just inside the true gap may be missed. The edges' error also passes into the formation energies of charged states, and of those with a shallow or localised carrier.", "The remaining notes are on the crystal's structure and ground state.", "The crystal lies 81 meV per atom above another structure of this formula, one from our own calculations in space group P2/m."], "on_the_method": {"known_error": "This sort of defect wasn't checked systematically, but donors' levels deeper than 0.1 eV were 0.4 eV from measured ones on average, and anion vacancies' 0.6 eV; formation energies were 0.5 eV off for Schottky and Frenkel pairs, nearly all in halides, and a like calculation of neutral oxygen vacancies was 0.8 eV off."}}, "run_times": {"this_property": ["Our DFT code, r²SCAN single point, 2 runs (7 atoms): 8 s (4×4×4 k-mesh) and 12 s (192 k-points) on 4 vCPUs (Intel Xeon).", "Our DFT code, r²SCAN single point with band energies, 3 runs (7 atoms): from 6 s (4×4×4 k-mesh, bands at 3 k-points) to 17 s (4×4×4 k-mesh, bands at 75 k-points) on 4 vCPUs (Intel Xeon), summing to 31 s.", "Our DFT code, HSE06 single point with band energies (7 atoms, 4×4×4 k-mesh, bands at 2 k-points): 33 s on 16 vCPUs (Intel Xeon).", "Our DFT code, r²SCAN DFPT Γ-point phonons, permittivity and Born charges with their ground state (7 atoms, 75 k-points, further k-points of its own for the field's response): 21 s on 16 vCPUs (Intel Xeon).", "pydefect, finite-size charge corrections, 14 runs: 2 to 3 s each on 4 vCPUs, summing to 31 s.", "Its runs, timed or not, include those on the perfect crystal, and any on an element, but not those behind its hull of competing phases."]}}